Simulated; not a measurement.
{"formula": "C12H24INaO6", "space_group": "R-3", "property": "phonon spectrum", "method": {"name": "harmonic phonons by finite displacements in r²SCAN+rVV10", "program": "The DFT code for the forces and phonopy 4.13 for the interpolation, with our own scripts for the force constants and sums", "known_error": "In our tests of r²SCAN on insulators without moments, the highest optical frequency at Γ, without any longitudinal shift, was typically 1.3% from the measured one (91 crystals) and the entropy at 298 K 1.2% (62), with nine in ten within about 6 and 4%, but one soft polar mode was 30% too low."}, "notes": ["The force constants are from frozen waves at 4 distinct wavevectors, on a superlattice that is at least 14 Å across.", "The LO–TO splitting is from Born charges and ε∞ found by perturbation theory with r²SCAN.", "The sums over the modes are given whether or not the crystal survives to each temperature, and leave out anharmonicity and thermal expansion.", "An instability between the calculated wavevectors could be missed, as could a weak one to a uniform strain.", "The Debye temperature is that of a Debye spectrum with the same mean frequency, and can lie far from the usual one, which rests on the sound waves.", "The dispersion's lines are in the reciprocal axes of the conventional cell, and run from Γ up to the wave that doubles the primitive cell. A point with * is interpolated, which is least sure for the lowest branches, and can make a real mode imaginary. At ζ = 0 the longitudinal modes have their shift for that direction. Only the lowest and the highest modes are listed, and … stands for the rest.", "Wavevectors q are in the reciprocal axes of the conventional cell.", "The values leave out spin–orbit coupling.", "The remaining notes are on the crystal's structure and ground state.", "The gap in r²SCAN+rVV10 is typically 20 to 30% too narrow, by our tests.", "With spin–orbit coupling a gap in r²SCAN+rVV10 is usually too narrow, so it needn't be nearer the real one than the gap without."], "caution": "The crystal's structure or ground state is in some doubt; see the notes after the results.", "structure": {"cell": {"a": 10.627, "c": 12.274}, "sites": [["Na", "3a", 0, 0, 0], ["H", "18f", -0.0008, 0.4863, 0.305], ["H", "18f", 0.0159, 0.8857, 0.2509], ["H", "18f", 0.0315, 0.7316, 0.2143], ["H", "18f", 0.0216, 0.7528, 0.7202], ["C", "18f", 0.0149, 0.5262, 0.3885], ["C", "18f", 0.0411, 0.2225, 0.7852], ["O", "18f", 0.0769, 0.2079, 0.8951], ["I", "3b", 0, 0, 0.5]], "relaxed_in": "r²SCAN+rVV10", "starting_structure": "a measured one from the Crystallography Open Database"}, "values": {"has_imaginary_modes": false, "highest_frequency_cm-1": 3118, "optical_frequencies_at_gamma_cm-1": [33, 33, 58, 75, 75, 88, 93, 96, 96, 107, 107, 113, 113, 120, 127, 142, 142, 149, 236, 246, 246, 302, 302, 309, 309, 310, 323, 447, 447, 459, 460, 460, 464, 494, 494, 497, 624, 624, 625, 847, 847, 851, 864, 867, 867, 876, 876, 877, 899, 899, 900, 1014, 1014, 1023, 1060, 1065, 1065, 1081, 1085, 1089, 1089, 1092, 1092, 1108, 1108, 1110, 1139, 1139, 1143, 1233, 1233, 1234, 1263, 1263, 1266, 1315, 1315, 1316, 1320, 1320, 1328, 1346, 1346, 1350, 1386, 1386, 1388, 1388, 1389, 1397, 1406, 1419, 1419, 1462, 1464, 1464, 1464, 1464, 1467, 1477, 1477, 1486, 1486, 1493, 1495, 2964, 2967, 2967, 2970, 2970, 2971, 2981, 2984, 2984, 2985, 2985, 2987, 3104, 3104, 3105, 3105, 3105, 3105, 3117, 3117, 3117, 3118, 3118, 3118], "frequencies_at_zone_boundary_cm-1": {"q = (0, 0, 3/2)": [23, 23, 34, 46, 53, 53, 82, 82, 86, 99, 99, 100, 108, 108, 125, 125, 131, 131, 141, 157, 166, 220, 226, 226, 297, 297, 303, 311, 311, 328, 453, 453, 457, 462, 462, 464, 495, 495, 497, 623, 623, 627, 847, 848, 848, 863, 867, 867, 871, 871, 891, 899, 899, 901, 1015, 1015, 1018, 1056, 1066, 1066, 1086, 1088, 1088, 1088, 1088, 1100, 1108, 1108, 1112, 1138, 1141, 1141, 1233, 1233, 1233, 1263, 1263, 1267, 1313, 1313, 1318, 1320, 1320, 1326, 1347, 1347, 1352, 1384, 1386, 1386, 1389, 1393, 1393, 1415, 1415, 1423, 1462, 1463, 1463, 1464, 1464, 1466, 1479, 1479, 1486, 1486, 1494, 1495, 2965, 2965, 2969, 2970, 2971, 2971, 2982, 2983, 2983, 2985, 2987, 2987, 3104, 3104, 3105, 3105, 3105, 3105, 3117, 3117, 3118, 3118, 3118, 3118], "q = (0, 1/2, 1)": [28, 34, 40, 47, 70, 72, 76, 76, 77, 88, 95, 96, 100, 114, 117, 120, 129, 134, 142, 148, 155, 218, 225, 246, 297, 306, 308, 311, 312, 319, 453, 455, 456, 458, 462, 463, 494, 494, 495, 624, 625, 626, 847, 848, 848, 864, 865, 867, 871, 877, 889, 899, 900, 900, 1015, 1015, 1017, 1060, 1064, 1066, 1084, 1086, 1088, 1088, 1094, 1094, 1107, 1109, 1113, 1138, 1141, 1142, 1232, 1233, 1233, 1263, 1265, 1269, 1313, 1314, 1316, 1320, 1322, 1324, 1346, 1348, 1350, 1385, 1387, 1388, 1390, 1390, 1393, 1414, 1417, 1418, 1461, 1462, 1464, 1464, 1465, 1466, 1478, 1482, 1482, 1486, 1494, 1495, 2965, 2966, 2967, 2970, 2971, 2971, 2982, 2983, 2983, 2985, 2987, 2987, 3104, 3105, 3105, 3105, 3105, 3105, 3117, 3117, 3117, 3118, 3118, 3118], "q = (1/2, 0, 1/2)": [29, 30, 43, 48, 50, 65, 70, 76, 77, 92, 96, 100, 102, 109, 112, 126, 127, 134, 135, 138, 152, 220, 242, 246, 301, 308, 309, 310, 312, 317, 449, 455, 455, 459, 461, 463, 493, 494, 496, 624, 625, 625, 847, 848, 849, 864, 865, 867, 876, 877, 883, 899, 899, 900, 1013, 1016, 1019, 1061, 1064, 1066, 1084, 1085, 1088, 1090, 1090, 1095, 1108, 1108, 1115, 1138, 1141, 1143, 1232, 1233, 1233, 1264, 1265, 1268, 1314, 1315, 1316, 1320, 1323, 1324, 1346, 1347, 1348, 1386, 1387, 1388, 1389, 1391, 1393, 1412, 1416, 1419, 1463, 1463, 1463, 1464, 1465, 1465, 1478, 1479, 1485, 1485, 1494, 1495, 2965, 2966, 2967, 2970, 2971, 2971, 2982, 2982, 2985, 2985, 2986, 2987, 3104, 3104, 3105, 3105, 3105, 3105, 3117, 3117, 3118, 3118, 3118, 3118]}, "dispersion_cm-1": {"(ζ, 0, 0)": {"ζ = 0": [0, 0, 0, 33, 42, 58, 75, 75, 88, 93, 96, 96, 107, 107, 113, 115, 120, 127, 142, 142, "…", 3117, 3117, 3117, 3118, 3118, 3118], "ζ = 3/4*": [27, 33, 46, 48, 56, 60, 73, 82, 86, 92, 93, 98, 99, 106, 120, "…", 3105, 3117, 3117, 3118, 3118, 3118, 3118], "ζ = 3/2": [28, 34, 40, 47, 70, 72, 75, 76, 77, 88, 95, 96, 100, 114, 117, "…", 3117, 3117, 3118, 3118, 3118]}, "(ζ, ζ, 0)": {"ζ = 0": [0, 0, 0, 33, 42, 58, 75, 75, 88, 93, 96, 96, 107, 107, 113, 115, 120, 127, 142, 142, "…", 3117, 3117, 3117, 3118, 3118, 3118], "ζ = 1/3*": [26, 33, 40, 48, 58, 69, 73, 77, 86, 88, 94, 98, 99, 111, 118, "…", 3117, 3117, 3118, 3118, 3118], "ζ = 1/2": [28, 34, 40, 47, 70, 72, 75, 76, 77, 88, 95, 96, 100, 114, 117, "…", 3117, 3117, 3118, 3118, 3118]}, "(0, 0, ζ)": {"ζ = 0": [0, 0, 0, 33, 33, 66, 75, 75, 88, 93, 96, 96, 107, 107, 113, 113, 121, 127, 142, 142, 149, 239, 246, 246, "…", 3105, 3105, 3117, 3117, 3117, 3118, 3118, 3118], "ζ = 3/4*": [31, 31, 50, 50, 50, 61, 71, 71, 78, 95, 95, 99, 101, 101, 123, 123, 132, 137, 137, 138, 153, 231, 236, 236, "…", 3105, 3117, 3117, 3117, 3118, 3118, 3118], "ζ = 3/2": [23, 23, 34, 46, 53, 53, 82, 82, 86, 99, 99, 100, 108, 108, 125, 125, 131, 131, 141, 157, 166, 220, "…", 3105, 3105, 3105, 3105, 3117, 3117, 3118, 3118, 3118, 3118]}}, "density_of_states": {"bin_width_cm-1": 200, "percent_of_modes": [16, 7, 7, 2, 9, 14, 16, 11, 0, 0, 0, 0, 0, 0, 9, 9]}, "mean_frequency_cm-1": 1238, "mean_frequency_by_element_cm-1": {"Na": 215, "H": 1706, "C": 831, "O": 547, "I": 38}, "debye_temperature_of_the_mean_frequency_K": 2374, "widest_gap_cm-1": 1469, "branch_groups": [{"branches": 21, "range_cm-1": [0, 166], "kinetic_energy_percent": {"C": 43, "O": 29, "I": 14, "H": 12}}, {"branches": 3, "range_cm-1": [218, 248], "kinetic_energy_percent": {"Na": 80, "C": 10}}, {"branches": 6, "range_cm-1": [297, 328], "kinetic_energy_percent": {"H": 40, "C": 33, "O": 26}}, {"branches": 6, "range_cm-1": [447, 464], "kinetic_energy_percent": {"O": 43, "H": 29, "C": 27}}, {"branches": 3, "range_cm-1": [493, 497], "kinetic_energy_percent": {"C": 58, "H": 34}}, {"branches": 3, "range_cm-1": [623, 627], "kinetic_energy_percent": {"H": 60, "O": 22, "C": 19}}, {"branches": 3, "range_cm-1": [847, 851], "kinetic_energy_percent": {"C": 57, "O": 24, "H": 19}}, {"branches": 6, "range_cm-1": [863, 891], "kinetic_energy_percent": {"H": 40, "C": 35, "O": 25}}, {"branches": 3, "range_cm-1": [899, 901], "kinetic_energy_percent": {"C": 45, "H": 35, "O": 20}}, {"branches": 3, "range_cm-1": [1013, 1023], "kinetic_energy_percent": {"C": 53, "H": 41}}, {"branches": 3, "range_cm-1": [1056, 1066], "kinetic_energy_percent": {"C": 53, "H": 39}}, {"branches": 6, "range_cm-1": [1081, 1100], "kinetic_energy_percent": {"C": 50, "O": 25, "H": 24}}, {"branches": 3, "range_cm-1": [1107, 1124], "kinetic_energy_percent": {"C": 54, "H": 25, "O": 22}}, {"branches": 3, "range_cm-1": [1138, 1143], "kinetic_energy_percent": {"C": 50, "H": 41}}, {"branches": 3, "range_cm-1": [1232, 1234], "kinetic_energy_percent": {"H": 94}}, {"branches": 3, "range_cm-1": [1263, 1272], "kinetic_energy_percent": {"H": 82, "C": 13}}, {"branches": 6, "range_cm-1": [1313, 1328], "kinetic_energy_percent": {"H": 79, "C": 11, "O": 10}}, {"branches": 3, "range_cm-1": [1346, 1352], "kinetic_energy_percent": {"H": 83, "C": 14}}, {"branches": 6, "range_cm-1": [1384, 1397], "kinetic_energy_percent": {"H": 77, "C": 22}}, {"branches": 3, "range_cm-1": [1406, 1423], "kinetic_energy_percent": {"H": 73, "C": 26}}, {"branches": 6, "range_cm-1": [1461, 1467], "kinetic_energy_percent": {"H": 92}}, {"branches": 4, "range_cm-1": [1477, 1486], "kinetic_energy_percent": {"H": 92}}, {"branches": 2, "range_cm-1": [1493, 1495], "kinetic_energy_percent": {"H": 92}}, {"branches": 6, "range_cm-1": [2964, 2971], "kinetic_energy_percent": {"H": 94}}, {"branches": 6, "range_cm-1": [2981, 2987], "kinetic_energy_percent": {"H": 94}}, {"branches": 6, "range_cm-1": [3104, 3105], "kinetic_energy_percent": {"H": 91}}, {"branches": 6, "range_cm-1": [3117, 3118], "kinetic_energy_percent": {"H": 91}}], "zero_point_energy_meV_per_atom": 230.2, "vibrational_free_energy_meV_per_atom": {"50 K": 230, "100 K": 228, "200 K": 223, "298 K": 214, "600 K": 170, "1000 K": 77}, "vibrational_entropy_J_per_K_mol_atoms": {"50 K": 1.6, "100 K": 3.8, "200 K": 7.2, "298 K": 10.1, "600 K": 17.9, "1000 K": 26.3}, "isochoric_heat_capacity_J_per_K_mol_atoms": {"50 K": 2.4, "100 K": 4.0, "200 K": 6.2, "298 K": 8.3, "600 K": 14.3, "1000 K": 18.6}, "isochoric_specific_heat_at_298_K_J_per_g_K": 0.879, "mean_on_site_force_constant_N_per_m": {"Na": 69, "H": 227, "C": 818, "O": 446, "I": 13}, "rms_displacement_along_one_axis_at_298_K_Å": {"Na": 0.128, "H": 0.224, "C": 0.167, "O": 0.165, "I": 0.229}, "rms_displacement_along_one_axis_at_0_K_Å": {"Na": 0.064, "H": 0.139, "C": 0.074, "O": 0.072, "I": 0.062}, "rms_displacement_by_axis_at_298_K_Å": {"Na": {"c": 0.129, "perpendicular to c": 0.127}, "H": {"c": 0.22, "perpendicular to c": 0.226}, "C": {"c": 0.163, "perpendicular to c": 0.169}, "O": {"c": 0.166, "perpendicular to c": 0.165}, "I": {"c": 0.167, "perpendicular to c": 0.254}}}, "ground_state": {"method": "r²SCAN+rVV10", "program": "dft", "energy_above_hull_meV_per_atom": 199, "magnetic_order": "none"}, "notes_on_the_results": {"notes": ["The optical frequencies at Γ are without the shift of the longitudinal modes, which takes none above the highest.", "The zone's boundary is listed only where a wave doubles the cell. The softest mode there has 77% of its kinetic energy on I and 13% on C, and moves the atoms mostly perpendicular to c. I moves furthest.", "The remaining notes are on the crystal's structure and ground state.", "Its volume ends 5% smaller than in the measured structure from which it began."]}, "run_times": {"this_property": ["r²SCAN+rVV10 single point, 204 runs: from 7 s (44 atoms, 32 k-points) to 25 s (88 atoms, 16 k-points) on 16 vCPUs, summing to 58 min.", "r²SCAN DFPT permittivity and Born charges with their ground state (44 atoms, 3×3×3 k-mesh, further k-points of its own for the field's response): 15 s on 16 vCPUs (AMD EPYC).", "phonopy, phonon spectrum and thermal properties from given force constants (44 atoms): 12 s on 4 vCPUs (AMD EPYC).", "phonopy, phonon density of states from given force constants (44 atoms): 6 s on 4 vCPUs (AMD EPYC).", "phonopy, phonon dispersion from given force constants (44 atoms): 2 s on 4 vCPUs (AMD EPYC).", "Together these used 15 vCPU-hours."]}}